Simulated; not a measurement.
{"formula": "ScRhCuAu", "space_group": "Pmmm", "property": "Mössbauer parameters", "of": {"nucleus": "197Au"}, "method": {"name": "r²SCAN", "program": "dft", "known_error": "Those of linear gold(I) were 11 to 38% too small, and those of square-planar gold(III) up to 1.9 mm/s off, most of all where the measured one is near zero."}, "notes": ["Spin–orbit coupling is left out, which can move the gradients at and beside Au. In our tests it moved some heavy elements' by next to nothing, and Bi's in Bi₂Se₃ by over half.", "The line was fitted to shifts from −1.47 to +2.45 mm/s, so one outside that range may be further off."], "values": {"sites": {"Au": {"isomer_shift_mm_per_s": null, "quadrupole_splitting_mm_per_s": 2.0, "Vzz_1e21_V_per_m2": 18.6, "asymmetry": 0.28, "Vzz_axis": "along a"}}}, "structure": {"cell": {"a": 3.742, "b": 3.855, "c": 4.219}, "sites": [["Sc", "1a", 0, 0, 0], ["Rh", "1f", 0.5, 0.5, 0], ["Cu", "1g", 0, 0.5, 0.5], ["Au", "1d", 0.5, 0, 0.5]], "relaxed_in": "r²SCAN", "starting_structure": "a calculated one from the Alexandria database"}, "ground_state": {"method": "r²SCAN", "program": "dft", "energy_above_hull_meV_per_atom": 0, "magnetic_order": "none"}, "notes_on_the_results": {"notes": ["The parameters are for atoms at rest. Velocities are for the γ ray of 77.3 keV. The splitting has the sign of eQVzz, for the ground level's tabulated quadrupole moment Q of +547 mb (Stone, IAEA, INDC(NDS)-0833, 2021).", "At Au the isomer shift comes out as +4.06 mm/s.", "By Löwdin's projections in the DFT code, Au's d orbitals hold 9.60 electrons, and dxy + dx²−y² − (dxz + dyz)/2 − dz² is 0.00, with z along the axis of Vzz. These counts move charge from anions to cations, so they compare only between sites with like neighbours, and to about 0.03 electron. A positive imbalance makes Vzz more positive, but uneven p orbitals, which aren't counted, often outweigh it.", "The isomer shift is against a source in Pt, from the density at the nucleus by a straight line that is fitted to the measured shifts of 12 sites. It misses those by nearly a fifth of their range, so the shift isn't given as a value."]}, "run_times": {"this_property": ["r²SCAN single point with electric field gradients (4 atoms, 15,960 k-points): 2.2 min on 4 vCPUs (Intel Xeon).", "r²SCAN single point with electric field gradients on a coarser k-mesh as a check (4 atoms, 6,300 k-points): 90 s on 4 vCPUs (Intel Xeon).", "r²SCAN single point (4 atoms, 3,432 k-points): 41 s on 4 vCPUs (AMD EPYC).", "Together these used 18 vCPU-minutes."]}}